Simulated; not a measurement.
{"formula": "SrCuInS3", "space_group": "P2_1/m", "property": "point defect", "of": {"defect": "Cu vacancy"}, "method": {"name": "r²SCAN supercell at one k-point, searched from several starting structures in PBEsol, corrected for its size, and set against HSE06's band edges", "program": "VASP 6.6.1, with our DFT code for the band edges and the permittivity, and pydefect 0.10.1 for the correction"}, "notes": ["Charges from +1 to −1 were calculated, in a supercell of 48 atoms whose images lie 10.2 Å apart. There, at one mean-value k-point, away from Γ, VASP relaxed seven defect structures with PBEsol, and then, with r²SCAN, the best at each charge that the defect held. A relaxation stops, often at its first step in the second functional, once it is predicted to gain under 4 meV more in the first or 8 meV in the second, and that gain is counted. One that runs out of steps may have up to 50 meV left. The size correction (after Kumagai and Oba) uses a static permittivity of 12 to 21 by axis.", "The remaining notes are on the crystal's structure and ground state.", "r²SCAN puts Cu's and Ag's filled d levels too high, so such a compound's gap is typically 0.6 to 1.1 eV too narrow, and can close."], "caution": "Some of these results are doubtful; see the notes after them.", "values": {"host_band_gap_eV": 1.67, "stable_charges": [0, -1], "further_charges_may_be_stable": true, "transition_levels": [{"charges": "0/-1", "above_valence_band_eV": null, "below_conduction_band_eV": null}], "formation_energy_with_fermi_level_at_valence_band_top_eV": {"0": null, "-1": 0.61}, "formation_energy_with_fermi_level_in_mid_gap_eV": -0.22, "growth_for_these_energies": {"favours_the_defect": "most", "chemical_potentials_from_elements_at_0_K_eV": {"Cu": -0.35}, "in_equilibrium_with": ["the phases into which the crystal would decompose, in its place", "solid SrS from the Materials Project", "solid CuInS₂ from the Materials Project", "solid Cu₂InS₃ from Alexandria", "solid SrIn₂S₄ from the Materials Project"]}, "opposite_growth": {"chemical_potentials_from_elements_at_0_K_eV": {"Cu": 0.0}, "in_equilibrium_with": ["the phases into which the crystal would decompose, in its place", "elemental Cu"], "adds_to_formation_energy_eV": 0.36}}, "structure": {"cell": {"a": 8.117, "b": 3.914, "c": 8.478, "beta": 104.28}, "sites": [["Sr", "2e", 0.1881, 0.25, 0.2435], ["Cu", "2e", 0.0696, 0.25, 0.5795], ["In", "2e", 0.667, 0.25, 0.1561], ["S", "2e", 0.1117, 0.25, 0.8631], ["S", "2e", 0.56, 0.25, 0.8422], ["S", "2e", 0.7754, 0.25, 0.4702]], "relaxed_in": "r²SCAN", "starting_structure": "a calculated one from the Open Quantum Materials Database"}, "ground_state": {"method": "r²SCAN", "program": "our DFT code", "energy_above_hull_meV_per_atom": 48, "magnetic_order": "none"}, "notes_on_the_results": {"notes": ["Aligned by the mean electrostatic potential, HSE06's valence-band top lies 0.66 eV below r²SCAN's, and its conduction-band bottom 0.01 eV above r²SCAN's, whose gap is 1.00 eV with the supercell's settings. Unless it is said below, a deep level stays put while those edges move, so its depth changes by that edge's shift.", "The level (0/−1) isn't settled: at a charge of 0, the search for a trapped hole found only one that has at most a quarter of its orbital on any one atom, and whose depth this method can't give. It isn't known whether the defect can turn positive.", "At a charge of −1, its 4 nearest S (at first 2.34 to 2.42 Å away) move by up to 0.1 Å outwards and 0.1 Å inwards, and its 2 nearest Cu (at first 2.48 Å away) move about 0.15 Å inwards.", "These energies put the crystal 48 meV per atom above its competing phases of other formulas, so it is taken as level with them, which narrows the chemical potentials' range or fixes them.", "These further numbers aren't settled. At a charge of 0 the search for a trapped hole found one that is bound by 0.28 eV, but only 18% of it lies on its leading atom. The distortion that traps the hole costs 0.23 eV, so that its light would peak at 1.15 eV.", "These numbers aren't settled, and are only for information. With the Fermi level at the valence-band top, the formation energy came out at 0.54 eV or less at a charge of 0. A bound isn't a run's energy, but that of the next charge with a weakly bound carrier added.", "With the Fermi level less than 1.05 eV below the conduction-band bottom its energy is below zero, so it would form until it had pushed the Fermi level back."], "on_the_method": {"known_error": "This sort of defect wasn't checked systematically, but donors' levels deeper than 0.1 eV were 0.4 eV from measured ones on average, and anion vacancies' 0.6 eV; formation energies were 0.5 eV off for Schottky and Frenkel pairs, nearly all in halides, and a like calculation of neutral oxygen vacancies was 0.8 eV off."}}, "run_times": {"this_property": ["Our DFT code, r²SCAN single point (12 atoms, 36 k-points): 11 s on 4 vCPUs (Intel Xeon).", "Our DFT code, HSE06 single point with band energies (12 atoms, 70 k-points, bands at 1 k-point): 97 s on 16 vCPUs (AMD EPYC).", "Our DFT code, r²SCAN single point with band energies (12 atoms, 72 k-points, bands at 4 k-points): 20 s on 4 vCPUs (Intel Xeon).", "Our DFT code, r²SCAN DFPT Γ-point phonons, permittivity and Born charges with their ground state (12 atoms, 80 k-points, further k-points of its own for the field's response): 91 s on 16 vCPUs (Intel Xeon).", "pydefect, finite-size charge corrections, 10 runs: 2 to 3 s each on 4 vCPUs, summing to 21 s.", "Its runs, timed or not, include those on the perfect crystal, and any on an element, but not those behind its hull of competing phases."]}}